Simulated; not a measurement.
{"formula": "Zn2MnSbO6", "space_group": "P2_1/m", "property": "altermagnetism and spin splitting", "method": {"name": "r²SCAN+U (U = 1.7 eV on Mn)", "program": "dft", "known_error": "Its classing of a given order agreed with a second analysis for all 137 antiferromagnets in our tests, so it is as sure as the calculated order and structure."}, "notes": ["The values leave out spin–orbit coupling.", "The remaining notes are on the crystal's structure and ground state.", "In our tests on oxides, the gap in r²SCAN with a U missed measured ones by 0.5 eV on average, and was about as often too wide as too narrow.", "r²SCAN+U can choose the wrong magnetic order, or give one to a crystal that really has none."], "structure": {"cell": {"a": 5.25, "b": 7.557, "c": 5.279, "beta": 93.97}, "sites": [["Zn", "2e", 0.0156, 0.25, 0.5403], ["Zn", "2e", 0.5545, 0.25, 0.0217], ["Mn", "2a", 0, 0, 0], ["Sb", "2d", 0.5, 0, 0.5], ["O", "2e", 0.4123, 0.25, 0.6286], ["O", "2e", 0.9196, 0.25, 0.8988], ["O", "4f", 0.1931, 0.5714, 0.6547], ["O", "4f", 0.3219, 0.0634, 0.169]], "relaxed_in": "r²SCAN+U (U = 1.7 eV on Mn)", "starting_structure": "a calculated one from the Alexandria database"}, "values": {"is_altermagnet": false, "largest_spin_moment_within_a_sphere_μB": 3.37, "best_other_order_less_best_altermagnet_meV_per_magnetic_atom": -9.5}, "ground_state": {"method": "r²SCAN+U", "program": "dft", "energy_above_hull_meV_per_atom": 85, "magnetic_order": "antiferromagnetic"}, "notes_on_the_results": {"notes": ["In the calculated order, spins are parallel out to 5.25 Å, and opposed in all of the Mn–Mn pairs at 5.28 Å and in none at 6.47 Å. The real crystal's pattern can be another.", "It isn't an altermagnet, since a translation takes one spin's atoms to the other's, which makes the two spins' bands the same at every k-point. Of the orders that were searched, the best altermagnet lies 9.5 meV per Mn higher. That compares the best order of each sort on the structure and k-points of the search's rougher runs, and so leaves out what each gains by relaxing."]}}